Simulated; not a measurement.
{"formula": "ScRhSi2", "space_group": "Pnma", "property": "phonon-limited electrical resistivity", "method": {"name": "Harmonic phonons and their coupling to the electrons by linear response in r²SCAN, without spin–orbit coupling, and then the Boltzmann equation, whose result our own script scales to the converged plasma energy", "program": "dft", "known_error": "In our tests it gave 0.35 to 1.6 times the measured resistivities of 37 compounds, and typically 0.85 times."}, "notes": ["The mesh of phonons stands for a supercell 11 Å wide. The electrons' smearing of 0.4 eV, with which the phonons were calculated, can hide a weak charge-density wave. For the sums over the Fermi surface, the phonons and their coupling were interpolated onto a much denser mesh.", "The resistivity that is given without an axis is the inverse of the conductivity's mean over directions, the mean free path is a mean too, and the plasma energy a root mean square.", "In our tests on 20 superconductors, λ in r²SCAN was typically 1.5 times the value inferred from experiment."], "values": {"resistivity_300K_microohm_cm": 41, "resistivity_by_axis_300K_microohm_cm": {"a": 47, "b": 22, "c": 140}, "resistivity_rise_300K_percent_per_K": 0.4, "resistivity_77K_microohm_cm": 4.3, "resistivity_of_8nm_wire_along_best_of_three_axes_300K_microohm_cm": 40, "current_weighted_mean_free_path_300K_nm": 9.7, "drude_lifetime_300K_fs": 18, "electronic_thermal_conductivity_by_wiedemann_franz_300K_W_per_m_K": 18, "plasma_energy_eV": 2.5, "plasma_energy_by_axis_eV": {"a": 2.3, "b": 3.5, "c": 1.3}, "root_mean_square_fermi_speed_1e6_m_per_s": 0.48, "states_of_both_spins_at_fermi_level_per_eV_per_atom": 0.16, "electron_phonon_coupling_lambda": 0.22, "transport_electron_phonon_coupling": 0.25, "phonon_energy_below_which_half_of_the_transport_coupling_lies_meV": 24, "phonon_energy_below_which_half_of_the_resistivity_at_77K_lies_meV": 19}, "structure": {"cell": {"a": 6.308, "b": 4.025, "c": 9.52}, "sites": [["Sc", "4c", 0.239, 0.25, 0.3179], ["Rh", "4c", 0.0838, 0.25, 0.5991], ["Si", "4c", 0.2324, 0.25, 0.0284], ["Si", "4c", 0.4556, 0.25, 0.6579]], "relaxed_in": "r²SCAN", "starting_structure": "a measured one from the Crystallography Open Database"}, "ground_state": {"method": "r²SCAN", "program": "dft", "energy_above_hull_meV_per_atom": 0, "magnetic_order": "none"}, "notes_on_the_results": {"notes": ["In μΩ cm, the resistivity is 1207 times the transport coupling, λ_tr, over the square of the plasma energy in eV, times 0.91 for how fully 300 K excites the phonons, and times 0.96 for the rest: the current favours the states that scatter least, and the bands change within kT of the Fermi level. The rise with temperature and the value at 77 K are by Ziman's formula, which at 77 K lay 10 to 80% above the full Boltzmann equation in our tests.", "The wire is a square one along b, the best of three directions at right angles, whose walls scatter every electron diffusely. Wires in other directions may differ: in our two tests on cubic metals, they gave up to 7% more in NiAl, and about twice as much in ReO₃.", "The mean free path isn't scaled to the converged plasma energy, and its convergence with the mesh for the Fermi surface wasn't checked. With an eighth of the points on the mesh for the Fermi surface, the resistivity comes out within 1%, and the wire's differs by 2%. The full mesh's density of states is within 3% of the converged one. The phonons' own mesh wasn't refined. At q = (0, 0, 0.5), q = (0, 0.5, 0), q = (0, 0.5, 0.5), q = (0.5, 0, 0), q = (0.5, 0.5, 0) and q = (0.5, 0.5, 0.5) in the reciprocal axes of the cell that is given, where a distortion would double the primitive cell, the phonons are merely interpolated, so an instability there could be missed."]}, "run_times": {"this_property": ["r²SCAN single point (16 atoms, 36 k-points): 7 s on 4 vCPUs (AMD EPYC).", "r²SCAN single point (16 atoms, 360 k-points): 9 s on 16 vCPUs (AMD EPYC).", "r²SCAN relaxation (16 atoms, 168 k-points, 2 steps): 10 s on 16 vCPUs (AMD EPYC).", "r²SCAN DFPT electron–phonon coupling with its ground state, Boltzmann resistivity and Eliashberg equations (16 atoms, 162 k-points, 6-point q-mesh, 3,072-point fine k- and q-mesh): 35 min on 60 vCPUs (Intel Xeon).", "Together these used 35 vCPU-hours."]}}